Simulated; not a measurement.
{"formula": "BaNiHfS3", "space_group": "P2_1/m", "property": "plasma frequency and Fermi velocity", "method": {"name": "r²SCAN", "program": "The DFT code and BoltzTraP2 26.3.1", "known_error": "In our tests on 28 metals, its plasma frequencies missed the measured ones by 13% in the median and were mostly too high, most of all in the magnets Fe and FeSn, at 1.7 and 2.6 times the measured."}, "notes": ["BoltzTraP2 interpolated the bands from 1602 irreducible k-points. The sums over the Fermi surface are at 300 K, without spin–orbit coupling. The plasma frequency is Drude's, unscreened. All electrons are taken to have one mean free path λ, which isn't calculated. Correlations that make electrons heavier are left out.", "These are the figures of the magnetic order that is given, and can change much with that order."], "caution": "Some of these results are doubtful; see the notes after them.", "values": {"plasma_frequency_eV": 1.09, "rms_fermi_velocity_1e5_m_per_s": 2.71, "resistivity_times_mean_free_path_1e-16_ohm_m2": 126, "lowest_plasma_frequency_eV": 0.67, "highest_plasma_frequency_eV": 1.42, "resistivity_times_mean_free_path_along_best_axis_1e-16_ohm_m2": 77.3, "resistivity_times_mean_free_path_along_worst_axis_1e-16_ohm_m2": 283, "spin_polarisation_of_current_percent": 11}, "structure": {"cell": {"a": 8.2, "b": 3.778, "c": 8.794, "beta": 109.51}, "sites": [["Ba", "2e", 0.2146, 0.25, 0.2555], ["Ni", "2e", 0.0933, 0.25, 0.6073], ["Hf", "2e", 0.6933, 0.25, 0.1707], ["S", "2e", 0.1115, 0.25, 0.8662], ["S", "2e", 0.5369, 0.25, 0.8498], ["S", "2e", 0.791, 0.25, 0.4656]], "relaxed_in": "r²SCAN", "starting_structure": "a calculated one from the Alexandria database"}, "ground_state": {"method": "r²SCAN", "program": "dft", "energy_above_hull_meV_per_atom": 81, "magnetic_order": "ferromagnetic", "kind_of_order_is_decided_in_this_method": false}, "notes_on_the_results": {"notes": ["The plasma frequency is 1.42 eV along b, 1.05 at 6° from the normal to the bc plane and 0.67 at 6° from c, with a root mean square of 1.09.", "The resistivity times λ is 77.3 × 10⁻¹⁶ Ω m² along b, 138 at 11° from the normal to the bc plane and 283 at 11° from c, with a harmonic mean of 126.", "The mean plasma frequency is 0.81 eV for the majority spin and 0.73 eV for the minority spin, which add in squares. In these sums the two spins have 0.07 and 0.06 states per eV and atom, with root-mean-square velocities of 2.79 and 2.63 × 10⁵ m/s. With one relaxation time, the current's spin polarisation is 11%, in favour of the majority spin.", "In this method it has few carriers, whose number rests on a slight overlap of the bands, so these figures are only rough.", "The remaining notes are on the crystal's structure and ground state.", "The magnetic order is undecided, since a rougher run with opposed spins, which are slight within the atomic spheres, ended near or below parallel spins and wasn't followed up. DFT often gives a metal weak moments that the real one lacks, so this one's may not be real."]}, "run_times": {"this_property": ["r²SCAN single point with band energies, 8 runs (12 atoms, 350 k-points, spin-polarised): from 43 s (bands at 88 k-points) to 2.2 min (bands at 801 k-points) on 16 vCPUs, summing to 9.8 min.", "BoltzTraP2, band interpolation and Boltzmann transport, 4 runs (12 atoms): from 2 s (7 bands, 88 irreducible k-points) to 7 s (7 bands, 1,602 irreducible k-points) on 4 vCPUs (AMD EPYC), summing to 15 s.", "Together these used 2.6 vCPU-hours."]}}